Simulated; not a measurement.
{"formula": "Ag2In2SiSe6", "space_group": "Cc", "property": "Seebeck coefficient against doping and temperature", "of": {"carriers": "holes"}, "method": {"name": "Boltzmann equation at a constant relaxation time, on r²SCAN's bands with spin–orbit coupling and without rVV10", "program": "The DFT code and BoltzTraP2 26.3.1", "known_error": "In our tests on 18 doped crystals with gaps under 1 eV in r²SCAN, it missed 76 measured coefficients by 24 μV/K in the median, and nine in ten by under 100. Our checks add no k-points between the lines that a note describes, so a value can occasionally be off by several times what they show, above all where many bands cross near an edge, as in a supercell."}, "notes": ["Each mass is that of one parabolic band with as many holes and the same conductivity or Seebeck coefficient. Those are of the holes alone, and count the undoped crystal's own among them.", "The values without an axis are for grains of all orientations side by side. In so low a symmetry the axes are the conductivity's principal ones, which are found anew at each doping and temperature.", "While one sign of carrier conducts, the coefficient depends on how the relaxation time changes with energy, and not on its length. The second set of values has scattering in proportion to the density of states, which in doped crystals missed measurements by more, nearly always falling short, and sometimes had the wrong sign.", "Doping only moves the Fermi level in the static crystal's bands, which is crude at 10²¹ per cm³. Phonon drag and polarons are left out, and whether the crystal can be so doped or so heated isn't calculated.", "The remaining notes are on the crystal's structure and ground state.", "r²SCAN+rVV10 puts Cu's and Ag's filled d levels too high, so such a compound's gap is typically 0.6 to 1.1 eV too narrow, and can close."], "caution": "Some of these results are doubtful; see the notes after them.", "values": {"net_doping_per_cm3": [1e+18, 1e+19, 1e+20, 1e+21], "seebeck_coefficient_microvolt_per_K": {"300 K": [508, 313, 148, 70], "600 K": [646, 449, 263, 120], "900 K": [326, 518, 330, 158]}, "seebeck_coefficient_with_scattering_by_density_of_states_microvolt_per_K": {"300 K": [438, 242, 69, -3], "600 K": [534, 345, 156, 29], "900 K": [-519, 290, 224, 71]}, "seebeck_coefficient_by_axis_microvolt_per_K": {"best conducting": {"300 K": [504, 309, 142, 61], "600 K": [637, 440, 255, 120], "900 K": [414, 520, 331, 167]}, "second": {"300 K": [508, 313, 146, 63], "600 K": [631, 434, 247, 116], "900 K": [329, 499, 311, 150]}, "third": {"300 K": [523, 330, 180, 98], "600 K": [704, 507, 319, 128], "900 K": [179, 547, 359, 151]}}, "conductivity_over_relaxation_time_1e18_per_ohm_m_s": {"300 K": [0.026, 0.26, 2.3, 14], "600 K": [0.018, 0.18, 1.7, 12], "900 K": [0.019, 0.13, 1.3, 10]}, "conductivity_over_relaxation_time_by_axis_1e18_per_ohm_m_s": {"best conducting": {"300 K": [0.037, 0.36, 3.1, 16], "600 K": [0.024, 0.23, 2.2, 14], "900 K": [0.022, 0.17, 1.6, 13]}, "second": {"300 K": [0.033, 0.33, 2.9, 16], "600 K": [0.021, 0.21, 2.0, 13], "900 K": [0.02, 0.14, 1.4, 11]}, "third": {"300 K": [0.0093, 0.091, 0.84, 9.0], "600 K": [0.0088, 0.088, 0.87, 8.0], "900 K": [0.014, 0.082, 0.8, 6.9]}}, "undoped_seebeck_coefficient_microvolt_per_K": {"600 K": -596, "900 K": -422}, "undoped_seebeck_coefficient_with_scattering_by_density_of_states_microvolt_per_K": {"600 K": -739, "900 K": -482}, "undoped_seebeck_coefficient_by_axis_microvolt_per_K": {"best conducting": {"600 K": -603, "900 K": -448}, "second": {"600 K": -520, "900 K": -438}, "third": {"600 K": -666, "900 K": -375}}, "undoped_conductivity_over_relaxation_time_1e18_per_ohm_m_s": {"600 K": 0.00086, "900 K": 0.029}, "undoped_conductivity_over_relaxation_time_by_axis_1e18_per_ohm_m_s": {"best conducting": {"600 K": 0.00093, "900 K": 0.031}, "second": {"600 K": 0.00082, "900 K": 0.029}, "third": {"600 K": 0.00082, "900 K": 0.028}}, "undoped_carriers_of_each_sign_per_cm3": {"600 K": 5300000000000000.0, "900 K": 2.1e+17}, "fermi_level_below_the_valence_band_top_eV": {"300 K": [-0.09, -0.03, 0.05, 0.18], "600 K": [-0.25, -0.13, -0.01, 0.16], "900 K": [-0.45, -0.27, -0.09, 0.12]}, "conductivity_mass_in_electron_masses": {"300 K": [1.1, 1.1, 1.2, 2.1], "600 K": [1.6, 1.6, 1.7, 2.4], "900 K": [2.1, 2.1, 2.2, 2.8]}, "seebeck_mass_in_electron_masses": {"300 K": [1.1, 1.1, 1.3, 2.4], "600 K": [1.6, 1.6, 1.8, 2.3], "900 K": [2.0, 2.0, 2.0, 2.2]}, "highest_power_factor_over_relaxation_time_1e10_W_per_m_K2_s": {"300 K": 7.0, "600 K": 17, "900 K": 25}, "doping_at_that_power_factor_per_cm3": {"300 K": 7e+20, "600 K": 7e+20, "900 K": 9e+20}, "seebeck_coefficient_at_that_power_factor_microvolt_per_K": {"300 K": 81, "600 K": 139, "900 K": 163}, "with_a_coefficient_of_at_least_100_microvolt_per_K": {"highest_power_factor_over_relaxation_time_1e10_W_per_m_K2_s": {"300 K": 6.3}, "doping_at_that_power_factor_per_cm3": {"300 K": 3e+20}, "seebeck_coefficient_at_that_power_factor_microvolt_per_K": {"300 K": 101}}, "gap_of_these_bands_eV": 0.88}, "structure": {"cell": {"a": 12.702, "b": 7.45, "c": 12.642, "beta": 109.45}, "sites": [["Ag", "4a", 0, 0.0918, 0], ["Ag", "4a", 0.2013, 0.2931, 0.6633], ["In", "4a", 0.0198, 0.4047, 0.3087], ["In", "4a", 0.3376, 0.0598, 0.0079], ["Si", "4a", 0.2723, 0.2356, 0.25], ["Se", "4a", 0.0107, 0.2617, 0.494], ["Se", "4a", 0.1962, 0.0058, 0.8043], ["Se", "4a", 0.1976, 0.2674, 0.0619], ["Se", "4a", 0.2285, 0.4796, 0.335], ["Se", "4a", 0.392, 0.2391, 0.6214], ["Se", "4a", 0.4598, 0.2466, 0.2946]], "relaxed_in": "r²SCAN+rVV10", "starting_structure": "a calculated one from the Materials Project"}, "ground_state": {"method": "r²SCAN+rVV10", "program": "dft", "energy_above_hull_meV_per_atom": 0, "magnetic_order": "none"}, "notes_on_the_results": {"notes": ["The undoped crystal's own electrons and holes change the coefficient by 10 μV/K or more up to 10¹⁸ per cm³ at 900 K, and the second set's often at heavier doping and lower temperature too. Those values hang on the gap, and on giving electrons and holes the same relaxation time. r²SCAN usually makes a gap too narrow. HSE06 gives these bands a gap of 1.41 eV.", "The bands have a gap of 0.88 eV, against a gap of 0.89 eV without spin–orbit coupling.", "Within 0.3 eV of their top, the valence bands have maxima at Γ (one valley), at Γ (one valley, 0.13 eV lower) and at Γ (one valley, 0.23 eV lower).", "The sums count the calculated bands' states within 1.2 eV of the band edges, with BoltzTraP2's limit on the Fermi function's argument (fd._FD_XMAX) set to 60. For the second set, our script finds the mean squared velocity at each energy in bins of 0.005 meV, on up to eight randomly shifted k-meshes.", "BoltzTraP2 interpolated the bands from 354 k-points that symmetry leaves distinct, and misses further points near the edges by about 2 meV. The crystal's lattice planes lie up to 11.9 Å apart, so each k-point near a band edge was put on a line of 12 across the zone, at right angles to those planes. As a check, the sums were repeated with lines of half as many, and with a Fourier series that is smoother from one line to the next, each time with other random shifts. That changes the given tables of Seebeck coefficients and conductivities by 2% or less, with a coefficient's size taken as at least 86 μV/K and at most 500.", "The undoped values hang on the gap, and the coefficient above all on the assumption that electrons and holes have the same relaxation time. At 600 K they hold only for a perfect crystal, since a real one's defects can outnumber so few carriers. At 300 K so few carriers cross the gap that they aren't given.", "The highest power factor is sought among the dopings of 10¹⁷ to 10²¹ per cm³ that give the coefficient the carriers' own sign, and leave the Fermi level within 0.5 eV of the gap. At 300 K its coefficient is under 100 μV/K in size, so the carriers' own conduction of heat would leave a poor thermoelectric."]}, "run_times": {"this_property": ["r²SCAN single point (22 atoms, 18 k-points): 30 s on 4 vCPUs (AMD EPYC).", "r²SCAN single point (22 atoms, 75 k-points): 29 s on 16 vCPUs (AMD EPYC).", "r²SCAN single point with band energies, 2 runs (22 atoms, 48 k-points): 23 s (bands at 5 k-points) and 72 s (bands at 87 k-points) on 16 vCPUs (AMD EPYC).", "r²SCAN+SOC single point with band energies, 3 runs (22 atoms, 32 k-points): from 59 s (bands at 24 k-points) to 2.1 min (bands at 65 k-points) on 16 vCPUs (AMD EPYC), summing to 4.8 min.", "r²SCAN+SOC single point with band energies, 3 runs (22 atoms, 32 k-points): from 7.8 min to 14 min (both of those: bands at 89 k-points) on 16 vCPUs (Intel Xeon), summing to 32 min.", "BoltzTraP2, band interpolation and Boltzmann transport, 3 runs (22 atoms, 26 bands): from 22 s (246 irreducible k-points) to 29 s (354 irreducible k-points) on 4 vCPUs (Intel Xeon), summing to 74 s.", "BoltzTraP2, band interpolation and search for valleys (22 atoms, 26 bands, 94 irreducible k-points): 3 s on 4 vCPUs (AMD EPYC).", "Together these used 10 vCPU-hours."]}}